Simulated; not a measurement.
{"formula": "Nb7B6C3", "space_group": "Cmmm", "property": "electric field gradients and quadrupole couplings", "method": {"name": "r²SCAN", "program": "dft", "known_error": "In our tests on 74 crystals, 83 quadrupole couplings of various elements lay typically 10% from the measured ones, and within 25% four times in five, though small ones can be far off."}, "notes": ["The gradients are for atoms at rest. Vzz is the tensor's principal value of largest size. A coupling is the size of eQVzz/h, for the isotope's tabulated quadrupole moment Q (Stone, IAEA, INDC(NDS)-0833, 2021). A site's number counts its element's sites in the structure's order."], "caution": "Some of these results are doubtful; see the notes after them.", "structure": {"cell": {"a": 3.136, "b": 33.154, "c": 3.246}, "sites": [["Nb", "2a", 0, 0, 0], ["Nb", "4i", 0, 0.1306, 0], ["Nb", "4i", 0, 0.2905, 0], ["Nb", "4j", 0, 0.4323, 0.5], ["B", "4j", 0, 0.1817, 0.5], ["B", "4j", 0, 0.2365, 0.5], ["B", "4j", 0, 0.3478, 0.5], ["C", "2c", 0.5, 0, 0.5], ["C", "4i", 0, 0.066, 0]], "relaxed_in": "r²SCAN", "starting_structure": "a measured one from the Crystallography Open Database"}, "values": {"sites": {"Nb1": {"Vzz_1e21_V_per_m2": -4.0, "asymmetry": 0.13, "isotope": "93Nb", "quadrupole_coupling_size_MHz": 31.0, "highest_NQR_line_MHz": 5.15}, "Nb2": {"Vzz_1e21_V_per_m2": -5.85, "asymmetry": 0.35, "isotope": "93Nb", "quadrupole_coupling_size_MHz": 45.2, "highest_NQR_line_MHz": 7.47}, "Nb3": {"Vzz_1e21_V_per_m2": 3.94, "asymmetry": 0.49, "isotope": "93Nb", "quadrupole_coupling_size_MHz": 30.5, "highest_NQR_line_MHz": 4.98}, "Nb4": {"Vzz_1e21_V_per_m2": 3.48, "asymmetry": 0.05, "isotope": "93Nb", "quadrupole_coupling_size_MHz": 26.9, "highest_NQR_line_MHz": 4.49}, "B1": {"Vzz_1e21_V_per_m2": -0.33, "asymmetry": 0.92, "Vzz_axis": "along c", "isotope": "11B", "quadrupole_coupling_size_MHz": 0.324, "highest_NQR_line_MHz": 0.183}, "B2": {"Vzz_1e21_V_per_m2": -0.07, "asymmetry": 0.58, "Vzz_axis": "along c", "isotope": "11B", "quadrupole_coupling_size_MHz": 0.07, "highest_NQR_line_MHz": 0.037}, "B3": {"Vzz_1e21_V_per_m2": 0.45, "asymmetry": 0.75, "Vzz_axis": "along b", "isotope": "11B", "quadrupole_coupling_size_MHz": 0.445, "highest_NQR_line_MHz": 0.242}, "C1": {"Vzz_1e21_V_per_m2": 0.3, "asymmetry": 0.52}, "C2": {"Vzz_1e21_V_per_m2": -0.76, "asymmetry": 0.06}}}, "ground_state": {"method": "r²SCAN", "program": "dft", "energy_above_hull_meV_per_atom": 0, "magnetic_order": "none"}, "notes_on_the_results": {"notes": ["By Löwdin's projections, B1's p orbital along the axis of Vzz holds 0.93 electrons, and the two across it 0.83 each on average; B2's p orbital along the axis of Vzz holds 0.91 electrons, and the two across it 0.84 each on average; B3's p orbital along the axis of Vzz holds 0.86 electrons, and the two across it 0.86 each on average. These counts move charge from anions to cations, so they compare only between sites with like neighbours, and to about 0.03 electron. So small an imbalance says little about the gradient.", "At Nb1, Nb2, Nb3, Nb4, C1 and C2, a coarser mesh of k-points may change the gradient by up to a quarter, or by 0.04 × 10²¹ V/m² where it is small.", "Where the asymmetry is near 1, Vzz's sign and axis say little."]}, "run_times": {"this_property": ["r²SCAN single point with electric field gradients, 2 runs (16 atoms): 7 s (960 k-points) and 8 s (1,200 k-points) on 16 vCPUs (AMD EPYC).", "r²SCAN single point (16 atoms, 960 k-points): 9 s on 16 vCPUs (AMD EPYC).", "Together these used 6.4 vCPU-minutes."]}}